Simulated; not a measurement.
{"series": "Guests making the same hops into vacancies of amorphous W₆₄B₂₀N₁₆, in which only the guest changes", "guest": "Re", "host": "amorphous W₆₄B₂₀N₁₆", "what": "One Re atom on a site of W, hopping into a vacancy of that site's element beside it. A real glass needn't diffuse by vacancies, which can close up, above all when it's warm.", "method": "Plane-wave PAW DFT in our DFT code, in neutral cells at the host's own lattice, with a Gaussian smearing of 0.1 eV and no vibrational terms. r²SCAN relaxed the atoms to about 0.025 eV/Å, and ran climbing-image elastic bands to 0.06, at the one k-point (¼, ¼, ¼) and without the program's default test that a top has only one unstable direction. Its energies are single points with a search for lower electronic states, on a shifted 2×2×2 mesh, with a smooth cutoff centred on 510 eV, and are extrapolated to no smearing. PBEsol and RPBE have the same structures, scaled to the host's volume in that functional, with no relaxation or search of their own, so a very low barrier can come out negative. They start from r²SCAN's state, or for a foreign guest from V to Ni afresh, with a moment on it.", "search": "The learned potential PET-MAD-S 1.6 tried 24 random vacancies, each with up to three of its nearest like atoms. 24 stayed open at both ends of a hop with a barrier, and each took its easiest such hop. r²SCAN ran 12 of them for the host's own atom, and these are among those that it confirmed. So they aren't a fair sample of all its sites, and probably favour that atom over a guest. A guest starts from that atom's band. The potential also relaxed three bowed paths for it, and r²SCAN ran the lowest that went another way, if that was about as low. Other neighbours' hops, and the vacancy's way back round the guest, weren't tried.", "definitions": "The substitution energy is that of exchanging a host atom for the guest, with both elements as reservoirs. It and the binding count from any lower state to which the host relaxed once its atom was put back (host_settled_by_eV). A vacancy's formation energy is against its own element too. The binding is positive where the guest makes the vacancy cheaper to form. The barrier is the path's top over its start. The activation over the host's own atom is the guest's barrier, less that atom's on the same hop and less the binding. An element's reference is its crystal, relaxed in each functional: hexagonal close-packed Re; body-centred cubic W. A rate is (kT/h) exp(−barrier/kT), with that prefactor assumed, for a guest that is already at the start. It ignores the hop back, and so is no rate of diffusion. Neighbours lie within 0.45 Å of the sum of the two covalent radii. Charges and volumes are Bader's, and are null where the program warned of unstable basins at or beside the guest, and for Be, whose charges proved erratic. Moments are Hirshfeld's, and in a host that is otherwise no magnet a small one on the cell alone may be an artefact. atoms_near lists those within 3.6 Å of the guest, by their x, y and z from it in Å. band is at the one k-point, and gives each image's distance of the guest from its start in Å, and its energy in eV. Of the other bands, an unfinished one was usually stopped as too high, so its top is no saddle, and one to no well ends under 0.05 eV below its top. band's_warnings are the program's own codes. estimated_change_at_a_relaxed_volume_eV comes from the pressures and the bulk modulus, and isn't included in any value.", "lab_check": "This sort of host hasn't been checked. In metallic glasses, changes between guests in the main method's mean activation over the host's own atom missed those in measured activation energies of diffusion by 105% of their size.", "known_errors": "Sites differ, and one guest's barriers in one host scatter by a median 60% of their mean. A missed path leaves a barrier too high. Twice as many bowed paths from another seed moved 48 barriers by a mean of 0.000 eV (0.0% of their mean size). Going from the one k-point to the mesh moved 1309 barriers of voids and vacancies by a mean of 0.05 eV (5% of their mean size), and a 3×3×3 mesh then moved 16 voids' barriers by a mean of 0.02 eV (1% of their mean size). VASP's r²SCAN, on the same structures, differed from 23 barriers by a mean of 0.005 eV (0.5% of their mean size). The test of a top's order left 13 voids' barriers unchanged, 12 of them in metallic glasses. Three more, in trial cells of nitrides, gave no comparison, as the repeat found a lower start. No larger cell was tried.", "the_host": {"cells": "3 periodic cells with no surface, chosen from four or five for a low energy and no strong Bragg peak, though so small a cell can be partly ordered or demixed. Learned potentials quenched them from the melt (NEP89, under 1 GPa, at about 10 and 200 K/ps; PET-MAD-S 1.6 at about 400 K/ps), with springs to keep hot anions from pairing. The learned PET-MAD-S 1.6 annealed each briefly and kept whichever of 630 or more local disturbances, swaps of unlike atoms among them, lowered it, and r²SCAN relaxed it to about zero stress. Such a glass can still settle further, and a deposited film can be more porous, less pure or crystalline.", "atoms_in_a_cell": {"B": 22, "N": 18, "W": 70}, "in_r²SCAN_without_spin": {"density_g_cm3": 16.06, "one_cell's_rough_bulk_modulus_GPa": 290, "states_at_the_Fermi_level_per_eV_and_atom": 0.43, "mean_Bader_charges_e": {"B": -0.95, "N": -1.54, "W": 0.7}}}, "over_the_hops": {"on_W_sites": {"substitution_energy_eV": {"count": 4, "mean": {"r²SCAN": -0.11, "PBEsol": -0.05, "RPBE": -0.06}, "r²SCAN's_range": [-0.59, 0.16], "r²SCAN's_standard_error": 0.17, "methods'_agreement_beyond_0.05_eV": {"on_each_member's_sign": {"agree": 3, "disagree": 0, "too_close_to_tell": 1}, "on_each_pair's_order": {"agree": 6, "disagree": 0}}}, "binding_to_the_vacancy_eV": {"count": 4, "mean": {"r²SCAN": -0.26, "PBEsol": -0.29, "RPBE": -0.24}, "r²SCAN's_range": [-0.41, -0.14], "r²SCAN's_standard_error": 0.06, "methods'_agreement_beyond_0.05_eV": {"on_each_member's_sign": {"agree": 4, "disagree": 0}, "on_each_pair's_order": {"agree": 4, "disagree": 0, "too_close_to_tell": 2}}}, "barrier_eV": {"count": 4, "mean": {"r²SCAN": 0.81, "PBEsol": 0.62, "RPBE": 0.7}, "r²SCAN's_range": [0.54, 0.96], "r²SCAN's_standard_error": 0.1, "methods'_agreement_beyond_0.05_eV": {"on_each_member's_sign": {"agree": 4, "disagree": 0}, "on_each_pair's_order": {"agree": 4, "disagree": 0, "too_close_to_tell": 2}}}, "activation_over_the_host's_own_atom_eV": {"count": 4, "mean": {"r²SCAN": 0.19, "PBEsol": 0.17, "RPBE": 0.19}, "r²SCAN's_range": [-0.17, 0.67], "r²SCAN's_standard_error": 0.19, "methods'_agreement_beyond_0.05_eV": {"on_each_member's_sign": {"agree": 4, "disagree": 0}, "on_each_pair's_order": {"agree": 5, "disagree": 0, "too_close_to_tell": 1}}}}}, "hops": [{"hop": 1, "cell": 2, "between_sites_of": "W", "barrier_eV": {"r²SCAN": 0.94, "PBEsol": 0.69, "RPBE": 0.74}, "end_over_start_eV": {"r²SCAN": -0.67, "PBEsol": -0.72, "RPBE": -0.72}, "substitution_energy_eV": {"r²SCAN": -0.09, "PBEsol": -0.02, "RPBE": -0.04}, "binding_to_the_vacancy_eV": {"r²SCAN": -0.41, "PBEsol": -0.42, "RPBE": -0.39}, "activation_over_the_host's_own_atom_eV": {"r²SCAN": 0.34, "PBEsol": 0.39, "RPBE": 0.36}, "barrier_of_the_host's_own_atom_eV": {"r²SCAN": 1.01, "PBEsol": 0.71, "RPBE": 0.78}, "vacancy's_formation_energy_with_no_guest_eV": {"r²SCAN": 1.49, "PBEsol": 1.82, "RPBE": 1.51}, "log10_of_the_hop's_rate_per_s": {"100 °C": {"r²SCAN": 0.2, "PBEsol": 3.6, "RPBE": 2.8, "spread": 3.4}, "400 °C": {"r²SCAN": 6.1, "PBEsol": 8.0, "RPBE": 7.6, "spread": 1.9}}, "in_r²SCAN": {"with_no_vacancy": {"distance_from_the_site_Å": 0.1, "neighbours": {"B": {"count": 2, "shortest_Å": 2.18, "mean_Å": 2.24}, "N": {"count": 1, "shortest_Å": 2.03, "mean_Å": 2.03}, "W": {"count": 10, "shortest_Å": 2.57, "mean_Å": 2.96}}, "charge_e": 0.14, "volume_Å³": 15.3, "moment_μB": 0.0}, "at_the_start": {"neighbours": {"B": {"count": 2, "shortest_Å": 2.19, "mean_Å": 2.23}, "N": {"count": 2, "shortest_Å": 2.16, "mean_Å": 2.21}, "W": {"count": 8, "shortest_Å": 2.74, "mean_Å": 2.89}}, "charge_e": 0.37, "volume_Å³": 15.8, "moment_μB": 0.0, "atoms_near": "N -0.65 -0.74 -1.93; B -0.04 2.13 -0.49; N 2.05 -0.85 -0.43; B -1.61 0.06 1.60; W 1.37 -0.44 -2.33; W -0.40 2.16 1.66; N 0.55 -2.81 0.22; W -0.71 1.37 -2.44; W -2.28 -1.50 -0.96; W -1.14 -2.30 1.34; W 1.83 -1.78 1.47; W -2.42 1.73 0.09; W 0.26 -0.11 3.02; B 2.53 0.07 2.47; B 2.79 2.03 -1.02"}, "at_the_top": {"neighbours": {"B": {"count": 3, "shortest_Å": 2.14, "mean_Å": 2.43}, "N": {"count": 1, "shortest_Å": 2.16, "mean_Å": 2.16}, "W": {"count": 10, "shortest_Å": 2.58, "mean_Å": 3.08}}, "charge_e": 0.3, "volume_Å³": 16.8, "moment_μB": 0.0, "atoms_near": "B -0.74 1.84 -0.81; N 1.53 -1.32 -0.79; B -2.04 -0.26 1.21; W -1.05 1.90 1.40; B 1.96 -0.33 1.91; W 0.58 -0.93 -2.58; W -0.29 -0.50 2.79; W 1.31 -2.26 1.16; B 2.10 1.56 -1.39; W -1.59 -2.53 0.87; W -1.33 0.90 -2.69; N -1.65 -1.29 -2.51; N 0.04 -3.30 -0.15; W 1.31 1.89 2.38; W 1.05 3.14 -0.11; W -3.01 1.45 -0.24; W 3.22 -0.28 -1.43; B -0.30 2.86 -2.09"}, "moving_most_across_the_top": "the guest", "at_the_end": {"neighbours": {"B": {"count": 3, "shortest_Å": 2.25, "mean_Å": 2.3}, "N": {"count": 1, "shortest_Å": 2.08, "mean_Å": 2.08}, "W": {"count": 9, "shortest_Å": 2.66, "mean_Å": 2.89}}, "charge_e": 0.17, "volume_Å³": 15.8, "moment_μB": 0.0}, "jump_Å": 1.94, "neighbours_left_behind": 6, "other_atoms_that_moved_over_1_Å": [], "band": [[0.0, 0.0], [0.0, 0.17], [0.3, 0.44], [0.8, 0.88], [1.4, 0.03], [1.8, -0.69], [1.9, -0.82]], "moved_with_spin": false, "rise_in_the_cell's_pressure_from_start_to_top_GPa": -0.46, "estimated_change_at_a_relaxed_volume_eV": {"barrier": -0.03}}}, {"hop": 2, "cell": 2, "between_sites_of": "W", "barrier_eV": {"r²SCAN": 0.81, "PBEsol": 0.57, "RPBE": 0.75}, "end_over_start_eV": {"r²SCAN": -0.22, "PBEsol": -0.24, "RPBE": -0.24}, "substitution_energy_eV": {"r²SCAN": 0.08, "PBEsol": 0.14, "RPBE": 0.12}, "binding_to_the_vacancy_eV": {"r²SCAN": -0.2, "PBEsol": -0.21, "RPBE": -0.18}, "activation_over_the_host's_own_atom_eV": {"r²SCAN": -0.17, "PBEsol": -0.24, "RPBE": -0.11}, "barrier_of_the_host's_own_atom_eV": {"r²SCAN": 1.18, "PBEsol": 1.02, "RPBE": 1.04}, "vacancy's_formation_energy_with_no_guest_eV": {"r²SCAN": 1.67, "PBEsol": 1.92, "RPBE": 1.61}, "log10_of_the_hop's_rate_per_s": {"100 °C": {"r²SCAN": 1.9, "PBEsol": 5.2, "RPBE": 2.8, "spread": 3.3}, "400 °C": {"r²SCAN": 7.1, "PBEsol": 8.9, "RPBE": 7.6, "spread": 1.8}}, "in_r²SCAN": {"with_no_vacancy": {"distance_from_the_site_Å": 0.1, "neighbours": {"B": {"count": 3, "shortest_Å": 2.28, "mean_Å": 2.42}, "N": {"count": 1, "shortest_Å": 2.16, "mean_Å": 2.16}, "W": {"count": 11, "shortest_Å": 2.63, "mean_Å": 2.92}}, "charge_e": 0.02, "volume_Å³": 15.0, "moment_μB": 0.0}, "at_the_start": {"neighbours": {"B": {"count": 3, "shortest_Å": 2.29, "mean_Å": 2.46}, "N": {"count": 1, "shortest_Å": 2.08, "mean_Å": 2.08}, "W": {"count": 10, "shortest_Å": 2.67, "mean_Å": 2.94}}, "charge_e": 0.15, "volume_Å³": 16.4, "moment_μB": 0.0, "atoms_near": "N 1.71 -0.36 -1.13; B -2.25 -0.27 0.27; B 0.09 -2.45 0.30; B -0.51 2.52 0.43; W -1.32 1.06 2.07; W 0.47 -1.61 -2.11; W 0.54 2.22 -1.51; W -1.62 0.38 -2.19; W -1.40 -1.61 1.90; W -1.79 -2.15 -0.91; W 2.99 0.57 0.12; W 1.36 2.29 1.65; B 0.61 0.88 3.05; W -2.60 1.95 -0.28; W 2.43 -2.23 -0.33"}, "at_the_top": {"neighbours": {"B": {"count": 3, "shortest_Å": 2.27, "mean_Å": 2.48}, "N": {"count": 1, "shortest_Å": 2.08, "mean_Å": 2.08}, "W": {"count": 8, "shortest_Å": 2.7, "mean_Å": 2.88}}, "charge_e": 0.15, "volume_Å³": 17.2, "moment_μB": 0.0, "atoms_near": "N 1.06 0.14 -1.78; B -0.46 -2.20 -0.34; B 0.09 1.03 2.20; W -2.08 -1.27 1.17; W -1.90 1.45 1.32; W 2.53 0.88 -0.50; B -2.69 0.18 -0.49; W 0.02 2.02 -1.92; W 1.85 -1.88 -1.05; W 0.74 2.69 0.95; W -0.09 -1.18 -2.77; B -1.12 3.02 -0.33; W -2.31 -1.76 -1.53; W 2.91 -1.50 1.47"}, "moving_most_across_the_top": "the guest", "at_the_end": {"neighbours": {"B": {"count": 1, "shortest_Å": 2.11, "mean_Å": 2.11}, "N": {"count": 1, "shortest_Å": 2.14, "mean_Å": 2.14}, "W": {"count": 10, "shortest_Å": 2.68, "mean_Å": 2.99}}, "charge_e": 0.05, "volume_Å³": 18.0, "moment_μB": 0.0}, "jump_Å": 2.57, "neighbours_left_behind": 9, "other_atoms_that_moved_over_1_Å": [], "band": [[0.0, 0.0], [0.1, -0.01], [1.0, 0.86], [1.7, 0.61], [1.9, 0.58], [2.1, 0.39], [2.4, 0.48], [2.6, -0.36]], "band's_warnings": ["neb_end_point"], "moved_with_spin": false, "rise_in_the_cell's_pressure_from_start_to_top_GPa": -1.04, "estimated_change_at_a_relaxed_volume_eV": {"barrier": -0.06}}}, {"hop": 3, "cell": 3, "between_sites_of": "W", "barrier_eV": {"r²SCAN": 0.54, "PBEsol": 0.47, "RPBE": 0.43}, "end_over_start_eV": {"r²SCAN": -0.73, "PBEsol": -0.67, "RPBE": -0.83}, "substitution_energy_eV": {"r²SCAN": 0.16, "PBEsol": 0.22, "RPBE": 0.18}, "binding_to_the_vacancy_eV": {"r²SCAN": -0.14, "PBEsol": -0.17, "RPBE": -0.13}, "activation_over_the_host's_own_atom_eV": {"r²SCAN": -0.09, "PBEsol": -0.11, "RPBE": -0.09}, "barrier_of_the_host's_own_atom_eV": {"r²SCAN": 0.77, "PBEsol": 0.74, "RPBE": 0.65}, "vacancy's_formation_energy_with_no_guest_eV": {"r²SCAN": 1.85, "PBEsol": 2.05, "RPBE": 1.83}, "log10_of_the_hop's_rate_per_s": {"100 °C": {"r²SCAN": 5.6, "PBEsol": 6.6, "RPBE": 7.1, "spread": 1.5}, "400 °C": {"r²SCAN": 9.1, "PBEsol": 9.7, "RPBE": 9.9, "spread": 0.8}}, "in_r²SCAN": {"with_no_vacancy": {"distance_from_the_site_Å": 0.3, "neighbours": {"N": {"count": 2, "shortest_Å": 2.1, "mean_Å": 2.14}, "W": {"count": 11, "shortest_Å": 2.6, "mean_Å": 2.93}}, "charge_e": 0.04, "volume_Å³": 16.3, "moment_μB": 0.0}, "at_the_start": {"neighbours": {"N": {"count": 2, "shortest_Å": 2.12, "mean_Å": 2.15}, "W": {"count": 10, "shortest_Å": 2.69, "mean_Å": 2.95}}, "charge_e": 0.08, "volume_Å³": 17.7, "moment_μB": 0.0, "atoms_near": "N -0.96 1.54 -1.09; N 1.39 0.55 -1.58; W -0.34 -2.67 -0.08; W 0.68 2.42 1.03; W -2.01 1.80 0.61; W 2.72 0.69 0.14; W 2.08 -1.92 0.76; W -0.50 0.82 2.83; W 0.48 -0.85 -2.86; W -0.27 -1.73 2.47; B 1.35 -2.37 -1.52; W -2.33 0.45 -2.10; W 0.11 1.84 -2.79; N 2.99 -0.40 1.93; W -2.76 -2.05 -0.98"}, "at_the_top": {"neighbours": {"N": {"count": 1, "shortest_Å": 2.12, "mean_Å": 2.12}, "W": {"count": 11, "shortest_Å": 2.55, "mean_Å": 3.02}}, "charge_e": -0.12, "volume_Å³": 19.0, "moment_μB": 0.5, "cell's_moment_μB": 0.5, "moment's_size_in_each_method_μB": {"r²SCAN": 0.4, "PBEsol": 0.0, "RPBE": 0.0}, "atoms_near": "N -0.03 1.83 -1.08; W 0.36 -2.51 -0.30; W 0.38 -1.45 2.29; W -1.49 2.27 0.33; W -1.45 0.79 -2.33; W 0.14 1.14 2.63; W 1.20 2.62 0.63; W -2.08 -1.81 -1.16; N 2.26 0.89 -1.98; W 2.70 -1.62 0.49; W 1.20 -0.55 -3.03; B 2.04 -2.08 -1.75; W 3.35 0.99 -0.20; W -3.49 0.51 -0.22"}, "moving_most_across_the_top": "the guest", "at_the_end": {"neighbours": {"B": {"count": 2, "shortest_Å": 2.4, "mean_Å": 2.54}, "W": {"count": 10, "shortest_Å": 2.61, "mean_Å": 2.81}}, "charge_e": -0.45, "volume_Å³": 18.2, "moment_μB": 0.0}, "jump_Å": 2.44, "neighbours_left_behind": 7, "other_atoms_that_moved_over_1_Å": [], "band": [[0.0, 0.0], [0.3, 0.18], [0.8, 0.61], [1.2, 0.38], [1.7, 0.09], [1.9, 0.03], [2.2, -0.3], [2.4, -0.77]], "moved_with_spin": false, "rise_in_the_cell's_pressure_from_start_to_top_GPa": -0.11, "estimated_change_at_a_relaxed_volume_eV": {"barrier": -0.01}}}, {"hop": 4, "cell": 3, "between_sites_of": "W", "barrier_eV": {"r²SCAN": 0.96, "PBEsol": 0.77, "RPBE": 0.86}, "end_over_start_eV": {"r²SCAN": -0.3, "PBEsol": -0.4, "RPBE": -0.24}, "substitution_energy_eV": {"r²SCAN": -0.59, "PBEsol": -0.51, "RPBE": -0.5}, "binding_to_the_vacancy_eV": {"r²SCAN": -0.29, "PBEsol": -0.37, "RPBE": -0.28}, "activation_over_the_host's_own_atom_eV": {"r²SCAN": 0.67, "PBEsol": 0.65, "RPBE": 0.59}, "barrier_of_the_host's_own_atom_eV": {"r²SCAN": 0.58, "PBEsol": 0.49, "RPBE": 0.55}, "vacancy's_formation_energy_with_no_guest_eV": {"r²SCAN": 2.36, "PBEsol": 2.52, "RPBE": 2.25}, "log10_of_the_hop's_rate_per_s": {"100 °C": {"r²SCAN": 0.0, "PBEsol": 2.5, "RPBE": 1.3, "spread": 2.5}, "400 °C": {"r²SCAN": 6.0, "PBEsol": 7.4, "RPBE": 6.7, "spread": 1.4}}, "in_r²SCAN": {"with_no_vacancy": {"distance_from_the_site_Å": 0.1, "neighbours": {"B": {"count": 4, "shortest_Å": 2.13, "mean_Å": 2.18}, "W": {"count": 9, "shortest_Å": 2.63, "mean_Å": 2.91}}, "charge_e": -0.16, "volume_Å³": 15.2, "moment_μB": 0.0}, "at_the_start": {"neighbours": {"B": {"count": 4, "shortest_Å": 2.16, "mean_Å": 2.18}, "W": {"count": 8, "shortest_Å": 2.64, "mean_Å": 2.92}}, "charge_e": -0.12, "volume_Å³": 16.3, "moment_μB": 0.0, "atoms_near": "B 1.87 0.08 1.08; B -1.96 -0.05 -0.95; B -0.04 -2.14 0.44; B -0.33 0.98 1.95; W 0.31 -0.76 -2.51; W -1.85 -0.99 1.64; W 2.03 1.36 -1.21; W 2.19 -1.76 -0.33; W 0.84 -1.54 2.56; W -1.16 2.82 0.62; W -1.82 -2.41 -0.86; W 1.58 2.43 1.23; B 0.64 3.25 -0.56"}, "at_the_top": {"neighbours": {"B": {"count": 4, "shortest_Å": 2.2, "mean_Å": 2.44}, "W": {"count": 8, "shortest_Å": 2.6, "mean_Å": 2.93}}, "charge_e": -0.04, "volume_Å³": 17.3, "moment_μB": 0.0, "atoms_near": "B -1.65 -1.42 -0.30; B 0.92 2.02 0.21; B 0.26 -0.29 2.51; W 2.55 0.19 -0.43; W -1.02 1.87 1.52; W 0.48 -2.11 -1.53; B 1.92 -1.03 1.73; W -1.31 -1.81 1.84; W -2.97 0.52 -0.22; W 1.92 1.33 1.99; W -0.70 2.83 -0.98; N -2.73 0.81 1.78; W 1.83 0.29 -3.01; B 0.16 -3.35 1.10"}, "moving_most_across_the_top": "the guest", "at_the_end": {"neighbours": {"B": {"count": 2, "shortest_Å": 2.22, "mean_Å": 2.26}, "W": {"count": 10, "shortest_Å": 2.65, "mean_Å": 2.87}}, "charge_e": -0.32, "volume_Å³": 17.1, "moment_μB": 0.0}, "jump_Å": 2.56, "neighbours_left_behind": 8, "other_atoms_that_moved_over_1_Å": [], "band": [[0.0, 0.0], [0.1, 0.12], [0.7, 0.44], [1.1, 0.67], [1.5], [2.1, 0.15], [2.5, -0.43], [2.6, -0.41], [2.6, -0.43]], "moved_with_spin": false, "rise_in_the_cell's_pressure_from_start_to_top_GPa": -0.52, "estimated_change_at_a_relaxed_volume_eV": {"barrier": -0.03}}}], "run_times": ["r²SCAN relaxations and elastic bands in our DFT code, for a hop into a vacancy, 4 runs (109 atoms): 33 to 39 s each on one H200.", "searches for lower electronic states, and single points in r²SCAN, PBEsol and RPBE, in our DFT code, 7 runs (109 to 110 atoms): 34 to 102 s each on one H200.", "a search for paths on the learned potential PET-MAD-S 1.6, 4 runs (109 atoms): 710 to 777 s each on 4 vCPUs (AMD EPYC).", "r²SCAN relaxations and elastic bands in our DFT code, for a hop into a vacancy, 4 runs (109 atoms): 39 to 73 s each on one H100.", "searches for lower electronic states, and single points in r²SCAN, PBEsol and RPBE, in our DFT code, 8 runs (109 to 110 atoms): 29 to 93 s each on one H100.", "r²SCAN relaxations in our DFT code, of a guest on the host's site, 4 runs (110 atoms): 151 to 255 s each on 8 vCPUs (AMD EPYC 9755).", "r²SCAN relaxation of an element's crystal in our DFT code, 2 runs (1 to 2 atoms): 9 to 13 s each on 8 vCPUs (AMD EPYC).", "PBEsol relaxation of an element's crystal in our DFT code, 2 runs (1 to 2 atoms): 7 to 9 s each on 8 vCPUs (AMD EPYC).", "RPBE relaxation of an element's crystal in our DFT code, 2 runs (1 to 2 atoms): 8 to 10 s each on 8 vCPUs (AMD EPYC)."]}